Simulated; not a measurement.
{"material": "amorphous Si₆₁Y₃₉ oxide", "family": "silicate glasses and oxynitrides", "design": {"base": "Si", "second": "Y", "second_percent": 39, "third": null, "third_percent": 0, "fourth": null, "fourth_percent": 0, "nitrogen": 0}, "nominal_atomic_percent": {"O": 64.35, "Si": 21.75, "Y": 13.9}, "method": "One cell of this glass, which learned potentials quenched from the melt and DFT then relaxed. One cell's values scatter about the glass's. Springs kept the hot anions from pairing. So fast a quench leaves more disorder than a real glass has, and the composition may really crystallise or unmix. VASP then calculated the cells in r²SCAN+rVV10 at one k-point, without spin. A cell counts as relaxed if no force is over 0.15 eV/Å. A learned potential proposes how the ions follow a strain or a field, and directions in which it slides are pinned. That can leave one cell's modulus a fifth too high. The moduli are Voigt's averages, an upper bound. Neighbours are counted within 1.32 times the cation's usual distance to its three nearest anions, and their means are over the cations. The mean bond length averages each kind of bond's median. The formation energy is from the elements' crystals and molecules, whose runs had their own cutoff and k-meshes, with no correction. The electrons' responses are plain r²SCAN's. The spectrum is of independent electrons on a finer mesh, with the empty bands raised by HSE06's shift. Tauc's line is fitted where α is 30,000 to 200,000 per cm, and no gap is given where it ends well below the cells' lowest transitions. The index is at 633 nm, from ε∞ in a finite field, with that spectrum's dispersion.", "check_against_measurements": {"summary": "Against measurements on dense films and bulk glasses of oxides and oxynitrides, this method's mean error, and its root-mean-square error in a change, were: density 1% low and 5% (45 cases); Young's modulus 18% low and 21% (29 cases); index 1% high and 3% (34 cases); dielectric constant κ 3% low and 37% (76 cases); Tauc gap 13% low and 23% (31 cases, and 1 with no value). Over amorphous materials of all sorts, they were 1% high and 2% for 50 bond lengths, and 1% high and 13% for 53 coordination numbers. No formation energy or thermal conductivity was compared.", "properties": {"density": {"bar": "met", "least_change_taken_as_resolved": "12%"}, "Young's modulus": {"bar": "missed, with an error in a change of 21% (23% among films), against a bar of 11% and 64% for predicting no change", "least_change_taken_as_resolved": "26%"}, "refractive index": {"bar": "missed, with an error in a change of 4.1% among films, against a bar of 3.5% and 19% for predicting no change", "least_change_taken_as_resolved": "7%"}, "dielectric constant κ": {"bar": "missed, with an error in a change of 37% (45% among films), against a bar of 15% and 90% for predicting no change", "least_change_taken_as_resolved": "57%"}, "Tauc gap": {"bar": "missed, with an error in a change of 23%, against a bar of 9% and 39% for predicting no change", "least_change_taken_as_resolved": "26%"}, "mean bond length": {"bar": "missed, with an error in a change of 2.7% among films, against a bar of 2% and 22% for predicting no change", "least_change_taken_as_resolved": "4%"}, "mean coordination number": {"bar": "missed, with an error in a change of 13% (15% among films), against a bar of 10% and 69% for predicting no change", "least_change_taken_as_resolved": "17%"}}}, "atoms_in_the_cell": {"O": 65, "Si": 22, "Y": 14}, "density_g_per_cm3": 3.543, "youngs_modulus_gpa": 84.431, "mean_coordination": 4.972, "mean_bond_length_angstrom": 1.983, "formation_energy_ev_per_atom": -3.304, "bulk_modulus_gpa": 65.16, "shear_modulus_gpa": 32.877, "failures": [], "structure_from_the_learned_potential": {"cubic_cell_side_angstrom": 11.102, "positions_angstrom": {"O": [[4.311, 8.132, 0.306], [7.958, 2.996, 4.583], [7.171, 0.822, 3.125], [9.235, 6.612, 1.355], [3.29, 6.054, 1.683], [7.928, 9.31, 6.642], [6.142, 8.385, 4.75], [9.215, 10.291, 9.048], [6.376, 9.592, 2.329], [5.98, 4.717, 3.07], [8.219, 1.744, 9.653], [10.343, 3.941, 2.408], [4.317, 3.297, 7.92], [2.034, 6.452, 10.54], [6.988, 4.088, 9.5], [3.305, 9.591, 9.52], [0.255, 1.728, 7.512], [9.403, 6.436, 7.962], [4.071, 3.69, 10.468], [10.076, 6.848, 3.724], [9.849, 4.856, 5.376], [7.84, 3.607, 1.315], [4.974, 5.658, 5.866], [6.047, 7.543, 7.158], [0.746, 10.797, 3.417], [4.064, 9.552, 3.388], [5.773, 1.485, 5.034], [8.389, 0.708, 5.578], [5.176, 7.257, 2.664], [9.756, 5.356, 10.289], [2.241, 2.599, 9.122], [4.368, 10.68, 0.524], [4.386, 6.162, 8.477], [10.3, 7.941, 10.329], [3.023, 7.325, 6.702], [8.811, 9.567, 4.233], [6.711, 10.757, 10.134], [10.356, 10.191, 6.356], [1.357, 4.439, 0.98], [9.088, 0.047, 0.263], [7.436, 2.678, 7.234], [1.904, 3.818, 3.452], [4.087, 2.621, 2.53], [2.844, 1.152, 4.253], [8.359, 7.011, 5.592], [4.633, 1.178, 9.551], [2.293, 6.932, 4.237], [0.187, 7.149, 6.04], [2.018, 9.471, 0.793], [7.802, 7.335, 10.348], [0.884, 9.123, 8.693], [10.922, 2.301, 10.194], [0.568, 5.006, 8.323], [1.674, 9.157, 5.273], [10.388, 8.936, 1.898], [11.074, 1.821, 4.657], [0.853, 1.989, 2.019], [2.578, 10.903, 7.346], [9.691, 1.023, 2.528], [5.588, 5.861, 0.353], [3.758, 3.559, 4.984], [9.367, 3.773, 8.284], [1.284, 0.269, 9.62], [5.916, 1.463, 0.827], [0.832, 6.925, 1.846]], "Si": [[8.275, 0.107, 9.939], [1.808, 5.985, 0.914], [3.898, 2.59, 9.297], [1.792, 7.605, 5.621], [5.45, 0.483, 10.765], [5.472, 8.735, 3.305], [3.424, 9.446, 0.004], [0.794, 1.786, 9.048], [8.926, 10.253, 5.647], [7.918, 3.066, 8.704], [4.658, 6.841, 1.165], [10.135, 5.191, 8.686], [9.93, 6.442, 5.327], [2.071, 10.224, 8.66], [7.323, 1.497, 4.564], [0.8, 3.612, 2.266], [7.136, 8.036, 5.982], [0.038, 1.113, 3.191], [10.386, 7.359, 2.225], [9.234, 6.825, 10.8], [3.083, 2.666, 3.826], [4.548, 6.736, 6.983]], "Y": [[8.234, 4.643, 3.098], [10.041, 8.56, 7.975], [9.714, 2.79, 6.157], [1.896, 9.027, 3.053], [2.546, 5.004, 9.081], [5.654, 3.654, 1.1], [1.234, 0.216, 5.753], [11.049, 9.854, 10.862], [6.393, 6.12, 9.425], [8.447, 10.301, 2.298], [4.968, 0.572, 2.857], [9.523, 2.405, 0.731], [4.037, 5.435, 3.882], [5.535, 3.34, 6.214]]}}, "structure_relaxed_by_dft": {"cubic_cell_side_angstrom": 11.081, "positions_angstrom": {"O": [[4.32, 8.113, 0.313], [7.953, 2.985, 4.575], [7.159, 0.806, 3.121], [9.214, 6.599, 1.36], [3.282, 6.035, 1.679], [7.922, 9.295, 6.633], [6.116, 8.39, 4.752], [9.221, 10.273, 9.023], [6.373, 9.558, 2.316], [5.962, 4.706, 3.107], [8.189, 1.73, 9.627], [10.324, 3.948, 2.402], [4.315, 3.314, 7.904], [2.037, 6.461, 10.51], [6.967, 4.074, 9.485], [3.323, 9.569, 9.498], [0.259, 1.714, 7.497], [9.372, 6.414, 7.934], [4.067, 3.689, 10.46], [10.065, 6.85, 3.731], [9.811, 4.842, 5.361], [7.819, 3.623, 1.322], [4.945, 5.66, 5.869], [6.026, 7.543, 7.152], [0.728, 10.773, 3.402], [4.05, 9.539, 3.373], [5.758, 1.49, 5.024], [8.383, 0.701, 5.565], [5.159, 7.233, 2.677], [9.734, 5.339, 10.268], [2.239, 2.597, 9.107], [4.363, 10.667, 0.53], [4.37, 6.17, 8.483], [10.288, 7.921, 10.308], [2.998, 7.314, 6.708], [8.807, 9.533, 4.221], [6.699, 10.711, 10.107], [10.353, 10.17, 6.346], [1.351, 4.427, 0.945], [9.072, 0.05, 0.26], [7.402, 2.66, 7.212], [1.908, 3.818, 3.423], [4.087, 2.615, 2.521], [2.829, 1.135, 4.226], [8.317, 6.987, 5.574], [4.634, 1.183, 9.529], [2.28, 6.925, 4.233], [0.176, 7.134, 6.048], [2.018, 9.446, 0.788], [7.783, 7.327, 10.331], [0.905, 9.098, 8.664], [10.892, 2.293, 10.177], [0.559, 4.985, 8.29], [1.663, 9.146, 5.268], [10.383, 8.923, 1.892], [11.064, 1.833, 4.639], [0.852, 1.984, 2.001], [2.601, 10.896, 7.329], [9.66, 1.037, 2.52], [5.594, 5.84, 0.374], [3.731, 3.542, 4.984], [9.339, 3.748, 8.268], [1.296, 0.262, 9.603], [5.934, 1.46, 0.818], [0.83, 6.898, 1.847]], "Si": [[8.261, 0.095, 9.912], [1.806, 5.975, 0.902], [3.897, 2.596, 9.279], [1.773, 7.593, 5.62], [5.451, 0.48, 10.74], [5.457, 8.717, 3.3], [3.43, 9.425, 0.007], [0.797, 1.778, 9.037], [8.924, 10.226, 5.635], [7.887, 3.049, 8.682], [4.653, 6.822, 1.174], [10.103, 5.168, 8.662], [9.896, 6.431, 5.329], [2.09, 10.202, 8.636], [7.31, 1.491, 4.556], [0.798, 3.609, 2.24], [7.114, 8.03, 5.975], [0.033, 1.116, 3.175], [10.367, 7.344, 2.229], [9.216, 6.81, 10.783], [3.073, 2.653, 3.81], [4.529, 6.741, 6.987]], "Y": [[8.214, 4.643, 3.117], [10.04, 8.534, 7.961], [9.708, 2.774, 6.143], [1.881, 9.015, 3.046], [2.532, 5.004, 9.051], [5.644, 3.648, 1.113], [1.243, 0.223, 5.746], [11.032, 9.843, 10.838], [6.37, 6.106, 9.423], [8.436, 10.276, 2.288], [4.962, 0.566, 2.844], [9.476, 2.408, 0.724], [4.003, 5.421, 3.884], [5.528, 3.353, 6.184]]}}, "run_times": ["melt and quench on the learned potential PET-MAD-S 1.6 (with VASP's single points, to correct its pressure), 6 runs (101 atoms): 5,417 to 7,917 s each on 4 vCPUs (AMD EPYC).", "r²SCAN+rVV10 relaxation in VASP, 6 runs (101 atoms): 277 to 761 s each on 16 vCPUs (AMD EPYC, Intel Xeon).", "r²SCAN response to a field in VASP, 4 runs (101 atoms): 785 to 1,886 s each on 16 vCPUs (AMD EPYC, Intel Xeon).", "r²SCAN+rVV10 force constants in VASP, 4 runs (101 atoms): 428 to 834 s each on 16 vCPUs (AMD EPYC, Intel Xeon).", "r²SCAN+rVV10 elastic constants in VASP, 6 runs (101 atoms): 620 to 1,858 s each on 16 vCPUs (AMD EPYC, Intel Xeon).", "HSE06 levels in VASP, 4 runs (101 atoms): 179 to 309 s each on 16 vCPUs (AMD EPYC, Intel Xeon).", "r²SCAN optical spectrum in VASP, 4 runs (101 atoms): 516 to 831 s each on 16 vCPUs (AMD EPYC, Intel Xeon)."]}